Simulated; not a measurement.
{"subject": "AlAs with Cd on 1.56% of the Al sites (3.4×10²⁰ cm⁻³)", "series": ["Dopants on 1.56% of the Al sites of AlAs (3.4×10²⁰ cm⁻³)", "Cd on Al in AlAs"], "host": {"name": "AlAs", "space_group": "F-43m", "conventional_vectors_ang": {"a": [5.679, 0.0, 0.0], "b": [0.0, 0.0, 5.679], "c": [0.0, -5.679, 0.0]}, "about": "Its lattice was relaxed beforehand in our DFT code, with r²SCAN.", "conduction_edge_at": "X", "valence_edge_at": "Γ"}, "cell": {"about": "One neutral dopant in a periodic cell with the undoped lattice, so the dopants form an ordered array, all of them substitutional, with no pairs, clusters or compensating defects. It doesn't show whether so much can be dissolved, or how much of it would be active in a real sample. In particular, one neutral dopant can't form a negative DX centre by taking another's electron.", "formula": "Al63As64Cd", "nearest_dopants_apart_ang": 16.1, "vectors_ang": [[0.0, 11.357, 11.357], [11.357, 0.0, 11.357], [11.357, 11.357, 0.0]]}, "structure": {"method": "r²SCAN in VASP 6.6.1 (our patched build), on a k-mesh of 3×3×3, through Γ, with our own optimiser. PBEsol first relaxed 6 starts with no symmetry in a cell of 64 atoms: the dopant on its site, with its neighbours moved out or in, with a bond broken in either of two ways, and shaken. r²SCAN then relaxed the lowest few there, each with the symmetry that it nearly had, and the best once more with no symmetry and a bond stretched. The lowest, and up to three others that might be lower at this concentration, were then relaxed in this cell. A form with less symmetry is taken only if it's lower by about 0.03 eV. In r²SCAN, a dopant whose valence differs from the replaced atom's began with a moment, and unless one is given lost it, or was lower without it. A hybrid's own relaxation, which wasn't run, might trap a carrier that this leaves free.", "site": "Al site, beside 4 As", "point_group": "-43m", "keeps_the_site's_symmetry": true, "dopant's_move_ang": 0.0, "bonds_ang": ["As 2.598", "As 2.598", "As 2.598", "As 2.598"], "the_replaced_atom's_bonds_ang": ["As 2.459", "As 2.459", "As 2.459", "As 2.459"], "atoms_near_the_dopant_ang": ["Cd 0.000 0.000 0.000", "As 1.500 -1.500 -1.500", "As 1.500 1.500 1.500", "As -1.500 -1.500 1.500", "As -1.500 1.500 -1.500", "Al 2.851 2.851 0.010", "Al -2.851 -2.851 0.010", "Al 2.851 0.010 2.851", "Al -0.010 -2.851 2.851", "Al -2.851 0.010 -2.851", "Al -0.010 2.851 -2.851", "Al 0.010 2.851 2.851", "Al -2.851 -0.010 2.851", "Al -2.851 2.851 -0.010", "Al 0.010 -2.851 -2.851", "Al 2.851 -0.010 -2.851", "Al 2.851 -2.851 -0.010"]}, "lattice_strain": {"method": "r²SCAN in VASP 6.6.1 (our patched build): the doped cell's stress, less the undoped cell's and corrected for the plane waves' cutoff and the forces left on its atoms, over the host's stiffness. This is the strain that would free the cell, to first order, averaged over the dopant's orientations. It includes the free carriers' own effect. The bands below are at the undoped lattice, and the gap's further change is the undoped host's under this strain, in r²SCAN.", "known_error": "Against measured lattices, for 17 dopants in Si, Ge, diamond, GaAs, GaSb and two oxides, the median error in the strain over the dopants' density was 0.25 Å³, or 9%, with every sign right, which passed our check. In those oxides, Nb's in SrTiO₃ was 1% too large, and Sn's in In₂O₃ 37% too small. It has no layered host.", "mean_linear_strain_percent": 0.106, "linear_strain_over_the_dopants'_density_ang3": 3.11, "gap's_further_change_eV": 0.005}, "bands": {"method": "Each method is a self-consistent run in VASP 6.6.1 (our patched build) on the structure above, with a Gaussian smearing of 0.08 eV and no spin–orbit coupling. Our own script unfolds its orbitals by projecting them on the host's Bloch states. A doped cell's band edge is where most of the weight of the host's edge state has gone, so the dopant's own states may lie in the gap beyond it. Where the dopant splits degenerate states, an edge or valley is the mean of those that fold onto one k-point of the cell. Changes are from the same cell with no dopant, and an edge's own shift is against the mean potential at the cores of the host's atoms beyond the dopant's neighbours. A share on an atom is that of the weight within all the atoms' spheres. Carriers count as free where over half of their orbital (or 35%, if that gives a whole number of them) lies on the host's few states nearest the edge, or nearly all on its nearest dozen, and the edge itself holds some. Two filled orbitals that share one such state evenly count as one. The plane waves reach 330 eV, with the PAW files Al_GW, As_GW and Cd_GW. Levels are from the doped cell's valence edge, and their ranges are over the k-points that were run. The dopant's own are the states with over a quarter of their weight on it, within the energies that were looked at. For these levels, an edge that isn't well defined is taken as the undoped cell's, aligned by the potential at the cores, or, in a cell with no free carriers or partly filled band, as its lowest empty level, if that is higher.", "known_error": "Which of a dopant's carriers are bound, and its own levels, weren't checked against measurements, and one dopant in a cell can't be a mixture of charge states. Mo on 6.25% of In₂O₃'s In sites has no free electrons here in HSE06, though measured Mo-doped films have 2 to 5×10²⁰ cm⁻³. In our tests on F in ZnO and Al in Si, a cutoff of 620 eV with finer grids moved the meta-GGAs' change of gap, Fermi level and mass by at most 1%. For Al in 54 atoms of Si, a finer k-mesh moved HSE06's by 3%, 1% and under 1%. The array's shape matters. For 147 dopants in two shapes of cell, scaled to one concentration, r²SCAN's change of gap differed by a median of 0.012 eV (28% of it), and for one in ten by over 0.04 eV, or more than its own size.", "r²SCAN, a meta-GGA": {"k_mesh": "5×5×5, through Γ", "spin": "It was started with a moment, and lost it.", "outcome": "The dopant mixes so strongly with the host's valence band that its holes are neither clearly free nor clearly bound, so they are given no number, Fermi level or mass.", "undoped_gap_eV": 1.808, "conduction_edge": {"shift_eV": 0.027, "weight_kept_percent": 99, "on_the_dopant_percent": 0.7}, "valence_edge": {"note": "It isn't well defined, since the dopant spreads its weight over levels that lie well apart.", "split_between": [{"shift_eV": -0.202, "weight_percent": 26}, {"shift_eV": 0.114, "weight_percent": 72}]}, "valence_band_at_the_level_that_one_hole_for_each_dopant_would_reach": {"slope_over_the_undoped_band's": 0.83, "at_each_pair_of_k_points": [0.84, 0.84, 0.83, 0.82], "with_only_the_seven_nearest_put_down_to_the_array": 0.85, "with_the_array's_own_slowing": 0.69, "weight_kept_percent": 64, "on_the_dopant_percent": 5.8, "mostly_in_its_shell": "p", "on_the_replaced_atom_when_undoped_percent": 0.3}}, "TASK, a meta-GGA made for band gaps": {"k_mesh": "5×5×5, through Γ", "spin": "It was started with a moment, and lost it.", "outcome": "The dopant mixes so strongly with the host's valence band that its holes are neither clearly free nor clearly bound, so they are given no number, Fermi level or mass.", "undoped_gap_eV": 2.451, "conduction_edge": {"shift_eV": 0.028, "weight_kept_percent": 99, "on_the_dopant_percent": 0.7}, "valence_edge": {"note": "It isn't well defined, since the dopant spreads its weight over levels that lie well apart.", "split_between": [{"shift_eV": -0.201, "weight_percent": 28}, {"shift_eV": 0.127, "weight_percent": 70}]}, "valence_band_at_the_level_that_one_hole_for_each_dopant_would_reach": {"slope_over_the_undoped_band's": 0.8, "at_each_pair_of_k_points": [0.81, 0.81, 0.8, 0.8], "with_only_the_seven_nearest_put_down_to_the_array": 0.82, "with_the_array's_own_slowing": 0.65, "weight_kept_percent": 61, "on_the_dopant_percent": 6.4, "mostly_in_its_shell": "p", "on_the_replaced_atom_when_undoped_percent": 0.2}}, "LAK, a meta-GGA made for gaps and bonding": {"k_mesh": "5×5×5, through Γ", "spin": "It was started with a moment, and lost it.", "outcome": "The dopant mixes so strongly with the host's valence band that its holes are neither clearly free nor clearly bound, so they are given no number, Fermi level or mass.", "undoped_gap_eV": 2.168, "conduction_edge": {"shift_eV": 0.025, "weight_kept_percent": 99, "on_the_dopant_percent": 0.6}, "valence_edge": {"note": "It isn't well defined, since the dopant spreads its weight over levels that lie well apart.", "split_between": [{"shift_eV": -0.188, "weight_percent": 31}, {"shift_eV": 0.133, "weight_percent": 68}]}, "valence_band_at_the_level_that_one_hole_for_each_dopant_would_reach": {"slope_over_the_undoped_band's": 0.79, "at_each_pair_of_k_points": [0.79, 0.8, 0.78, 0.78], "with_only_the_seven_nearest_put_down_to_the_array": 0.81, "with_the_array's_own_slowing": 0.63, "weight_kept_percent": 58, "on_the_dopant_percent": 7.0, "mostly_in_its_shell": "p", "on_the_replaced_atom_when_undoped_percent": 0.3}, "impurity_bands_in_the_gap": [{"mean_eV": 0.05, "range_eV": [0.02, 0.13], "filled_percent": 67, "on_the_dopant_percent": 8, "on_its_neighbours_percent": 30, "can_hold_electrons": 2}], "energies_looked_at_eV": [-0.9, 4.1]}, "no_result": {"HSE06": "It wasn't run in this cell."}}, "run_times": ["PBEsol relaxation of a doped cell in VASP, 6 runs (64 atoms): 192 to 439 s each on 8 vCPUs (AMD EPYC, Intel Xeon).", "r²SCAN relaxation of a doped cell in VASP (64 atoms): 334 s on 16 vCPUs (AMD EPYC).", "r²SCAN relaxation of a doped cell in VASP, 3 runs (64 to 128 atoms): 751 to 845 s each on 32 vCPUs (AMD EPYC, Intel Xeon).", "r²SCAN bands of the doped cell in VASP, 2 runs (128 atoms): 928 to 3,114 s each on 32 vCPUs (AMD EPYC).", "r²SCAN stress of the doped cell in VASP (128 atoms): 3,798 s on 32 vCPUs (AMD EPYC).", "r²SCAN stress of the undoped cell in VASP (128 atoms): 2,025 s on 32 vCPUs (Intel Xeon).", "r²SCAN bands of the undoped cell in VASP (128 atoms): 1,588 s on 32 vCPUs (AMD EPYC).", "r²SCAN bands of the undoped cell with carriers in a uniform background in VASP (128 atoms): 1,582 s on 32 vCPUs (AMD EPYC).", "TASK bands of the doped cell in VASP (128 atoms): 3,566 s on 32 vCPUs (AMD EPYC).", "TASK bands of the undoped cell in VASP (128 atoms): 1,574 s on 32 vCPUs (AMD EPYC).", "TASK bands of the undoped cell with carriers in a uniform background in VASP (128 atoms): 1,496 s on 32 vCPUs (Intel Xeon).", "LAK bands of the doped cell in VASP (128 atoms): 2,479 s on 32 vCPUs (AMD EPYC).", "LAK bands of the undoped cell in VASP (128 atoms): 1,890 s on 32 vCPUs (AMD EPYC).", "LAK bands of the undoped cell with carriers in a uniform background in VASP (128 atoms): 1,885 s on 32 vCPUs (AMD EPYC)."]}